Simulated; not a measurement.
{"formula": "Ca2CuO3", "space_group": "Immm", "property": "relaxed structure and ground state", "method": {"name": "PBEsol", "program": "dft", "in_general": "The crystal is relaxed with density functional theory in a plane-wave PAW code, using PBEsol, a GGA functional, with spin. DFT starts from a learned potential's guess (PET-MAD or PET-OMat) where that lies near the starting structure, and from the starting structure too where the guess goes far. A few collinear magnetic orders are tried wherever a moment survives, and the relaxation keeps the starting symmetry unless such an order lowers it. All this is at 0 K, for perfectly ordered crystals, without zero-point energy, spin–orbit coupling, a Hubbard U or long-range dispersion forces."}, "structure": {"cell": {"a": 3.233, "b": 3.776, "c": 12.005}, "sites": [["Ca", "4i", 0, 0, 0.351], ["Cu", "2a", 0, 0, 0], ["O", "2d", 0.5, 0, 0.5], ["O", "4i", 0, 0, 0.1605]], "relaxed_in": "PBEsol", "starting_structure": "a measured one from the Crystallography Open Database", "before_relaxation": {"space_group": "Immm", "cell": {"a": 3.259, "b": 3.779, "c": 12.239}, "sites": [["Ca", "4i", 0, 0, 0.35], ["Cu", "2a", 0, 0, 0], ["O", "2d", 0.5, 0, 0.5], ["O", "4i", 0, 0, 0.16]]}}, "values": {"volume_Å3_per_atom": 12.21, "density_g_per_cm3": 4.34, "formation_energy_eV_per_atom": -2.257, "band_gap_eV": 0.15, "least_direct_gap_eV": 0.36, "magnetic_order": "antiferromagnetic", "net_spin_moment_μB_per_formula_unit": 0.0, "largest_atomic_spin_moment_μB": 0.21}, "measured": ["Measured at an unlisted temperature: a = 3.259 Å, b = 3.779 Å and c = 12.239 Å (Teske and Müller-Buschbaum, Zeitschrift für anorganische und allgemeine Chemie, 1971; COD 2002257). The relaxed volume is 2.8% smaller. In the measured cell, the relaxed fractional coordinates put every atom within 0.02 Å of its measured place."], "notes_on_the_results": {"notes": ["Relaxed Ca₂CuO₃: space group Immm, 6 atoms in the primitive cell, 12.21 Å³ per atom, 4.34 g/cm³", "Neighbours: Ca has 7 O (1 at 2.29, 2 at 2.41 and 4 at 2.49 Å). Cu has 4 O (2 at 1.89 and 2 at 1.93 Å) [CuO₄ square]. O1 has 2 Cu at 1.89 Å (180° apart) and 4 Ca at 2.41 Å. O2 has 1 Cu at 1.93 Å and 5 Ca (1 at 2.29 and 4 at 2.49 Å). The shortest Ca–Cu distance is 3.06 Å, Ca–Ca 3.23 Å and Cu–Cu 3.23 Å.", "Formation energy: −2.257 eV per atom, from fcc Ca (space group Fm-3m), fcc Cu (space group Fm-3m) and O₂ molecules.", "Magnetism: antiferromagnetic, with no net moment. Spins are opposed in all of the Cu–Cu pairs at 3.23 Å and in all at 3.78 Å. The spins form alternating (110) layers, 2.5 Å apart. The pairs that O bridges at over 140° are Cu–O–Cu at 3.78 Å (180°), all opposed. The moments within atomic spheres, whose radii are about 0.4 of each atom's shortest bond and so grow with it, are Cu ±0.21, O2 ±0.04 μB.", "This is the lowest state found from six collinear starts. On the structure relaxed from parallel spins, rougher runs with fewer k-points give the states these energies in meV per Cu, by the share of Cu–Cu pairs that are opposed: this order (all at 3.23 Å and all at 3.78 Å), −8.2; none at 3.23 Å and all at 3.78 Å, −7.3; no moments, 0. With each relaxed and with the full k-points, this state lies 5.4 meV per Cu below the state without moments.", "Band gap (PBEsol): 0.15 eV, indirect. The least direct gap is 0.36 eV. That is in the zone of the magnetic cell, which is twice as large as the crystal's primitive cell and folds its bands."]}, "run_times": {"this_calculation": ["PBEsol single point, 9 runs: from 3 s (6 atoms, 144 k-points, spin-polarised) to 11 s (12 atoms, 144 k-points, spin-polarised, light settings) on 4 vCPUs (AMD EPYC), summing to 62 s.", "PBEsol single point (12 atoms, 600 k-points, spin-polarised): 10 s on 16 vCPUs (AMD EPYC).", "PBEsol relaxation (6 atoms, 480 k-points, 6 steps): 8 s on 4 vCPUs (AMD EPYC).", "PBEsol relaxation (12 atoms, 600 k-points, spin-polarised, 4 steps): 18 s on 16 vCPUs (AMD EPYC).", "PBEsol single point with band energies, 3 runs (12 atoms, 600 k-points, spin-polarised): from 10 s (bands at 30 k-points) to 15 s (bands at 274 k-points) on 16 vCPUs (AMD EPYC), summing to 36 s.", "Together these used 22 vCPU-minutes."]}}